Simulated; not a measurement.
{"material": "amorphous Zr₀.₉Sr₀.₁O₁.₉ on 4H-SiC", "family": "amorphous insulators on GaN and silicon carbide", "design": {"channel": "4H-SiC", "host": "Zr", "guest": "Sr", "share": 0.1, "nitrogen": 0}, "what": "band alignment of amorphous Zr₀.₉Sr₀.₁O₁.₉ on 4H-SiC(0001)", "method": "The line-up is the mean of 10 stacks in r²SCAN, and the insulator's edges are the median of 6 vibrating cells in dielectric-dependent PBE0. All were quenched with the learned potential PET-MAD. The channel's edges are HSE06's, with spin–orbit coupling. The code is our DFT code, but for the channel's lattice and spin–orbit shift and the permittivity, which are VASP's. The interfaces are abrupt, with no interlayer. A stack has a gap if r²SCAN gives it over 0.3 eV at its one k-point. The others are averaged in, and the barriers are unsound if they are the majority. The optical permittivity is from r²SCAN in VASP.", "check_against_measurements": {"summary": "Barriers for holes were compared with 18 photoemission values from three groups, mostly of simple oxides on GaN. A change of insulator within one group's values was 0.63 eV off, against 1.03 eV for predicting no change, but among the metal oxides alone it was hardly better than predicting no change. Barriers for electrons failed the same check (1.6 eV off, no better than no change), and oxynitrides, the interface's own dipole and the other properties are unchecked.", "properties": {"barrier for holes": {"bar": "missed, with an error in a change of 0.63 eV, where 0.5 was allowed and predicting no change gives 1.03", "least_change_taken_as_resolved": "0.65 eV"}}, "failed": {"barrier for electrons": "an error in a change of 1.63 eV, against a bar of 0.50 and 1.60 for predicting no change"}}, "known_limit": "Against 12 measured cases on GaN and SiC, ten of this method's conduction edges were within about 0.8 eV, as often high as low. MgO's was about 3 eV too low, and that of an oxide of Al and Ti 1.5 eV too high. So a change in the barrier for electrons between insulators was no better than predicting none.", "caveats": ["By our own rule, a cell is partly crystallised if its cations' strongest Bragg peak is over half a perfect crystal's. Glassy ones have 0.15 to 0.4 of it, and some lie between.", "The hybrid's gaps of these glasses can miss those of real films by about 2 eV either way. Silica's is 9.9 eV against a measured 8.9 (Afanas'ev and Stesmans, 2000), and MgO's barriers on GaN are 2.3 eV for holes and 0.1 for electrons, against a measured 1.2 and 2.8 (Supardan and colleagues, 2019)."], "percent_of_stacks_with_a_gap": 100.0, "channel_gap_ev": 3.137, "values": {"electron_barrier_ev": 0.298, "hole_barrier_ev": 2.138, "insulator_gap_ev": 5.573, "density_g_cm3": 5.159, "optical_permittivity": 4.342}, "standard_errors_of_sampling": {"electron_barrier_ev": 0.072, "hole_barrier_ev": 0.065, "insulator_gap_ev": 0.067, "density_g_cm3": 0.041, "optical_permittivity": 0.06}, "partly_crystallised_but_counted_with_the_rest": {"stacks": "1 of 10", "cells_of_the_glass": "0 of 6"}, "definitions": "The barrier for holes is the channel's valence edge less the insulator's, and that for electrons is the insulator's conduction edge less the channel's. By our own rule, the glass's valence edge passes over one filled level for every 20 anions, which in oxides usually puts it 0.2 to 0.7 eV under the highest, and with nitrogen can put it further. Its conduction edge passes over up to as many empty levels that are spread over fewer than ten atoms.", "run_times": ["r²SCAN and HSE06 on the channel's crystal in our DFT code (8 atoms): 8 s on 16 vCPUs (Intel Xeon).", "melt, quench and vibrations of the glass with PET-MAD, 6 runs (99 atoms): 1,407 to 3,397 s each on 4 vCPUs (AMD EPYC).", "r²SCAN relaxation of the glass in our DFT code, 6 runs (99 atoms): 95 to 653 s each on 16 vCPUs (AMD EPYC, Intel Xeon).", "levels of the glass in our DFT code, once with HSE06 and twice with dielectric-dependent PBE0, 6 runs (99 atoms): 239 to 383 s each on 16 vCPUs (AMD EPYC, Intel Xeon).", "melt and quench of the insulator on the channel with PET-MAD, 10 runs (273 atoms): 1,132 to 1,866 s each on 16 vCPUs (AMD EPYC).", "r²SCAN relaxation of the stack in our DFT code, 10 runs (369 atoms): 222 to 398 s each on 16 vCPUs (AMD EPYC, Intel Xeon)."]}